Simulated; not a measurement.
{"property": "core-level binding energies and their shifts (XPS)", "surface": "bare α-Al₂O₃(0001)", "species": "MgCp2 (bis(cyclopentadienyl)magnesium), adsorbed whole. Its Mg is bonded to 3 O of the surface; 2 of its C are each bonded to 1 Al of the surface. Within the adsorbate 7 Mg–C bonds opened. Within the slab 2 Al–O bonds formed.", "structure_from": "r²SCAN+rVV10 in our DFT code relaxed it, after a search with a learned potential. It's the lowest structure found in which the adsorbate stays whole, and its reactions, which may lead lower, weren't searched for. In that functional it lies at -3.57 eV from the clean slab and the free adsorbate.", "series": ["Core levels after adsorption of the compounds MCp2 on bare α-Al₂O₃(0001), changing the central atom M", "Core levels after adsorption of MgCp2 on bare oxides, changing the oxide", "Core levels after adsorption of MgCp2 on α-Al₂O₃(0001), changing how the surface is ended"], "slab": "The slab was cut from the bulk crystal, with 4 Al–O₃–Al layers, of which the lowest is held. Its back is bare and relaxed. Here its cell has 56 Al, 84 O, Mg, 10 C and 10 H in all, on 1.37 nm², which makes 0.73 of the added species per nm².", "definition": "A binding energy is the energy that takes one electron out of that atom's core shell, with the other electrons relaxed and the nuclei held, as in the main line of an X-ray photoelectron spectrum (XPS). It counts from the clean face's vacuum level, with the substrate's own lines held where they are on the clean face, as spectra are aligned in practice. A measured spectrum counts from the sample's Fermi level, and so lies several eV lower, so it's the distances between the lines here, the substrate's included, that compare with one. A shift is this line less the other, so that a positive one is a higher binding energy. Its initial-state part is the change in the depth of the shell's Kohn–Sham level without a hole, and its final-state part is the rest, which is negative where the hole is better screened. Satellites, multiplets and vibrations are left out.", "method": "Plane-wave PAW DFT in VASP 6.6.1, in r²SCAN, HSE06 and PBEsol, all on that one structure, with a cutoff of 450 eV, real-space projectors, Gaussian smearing of 0.05 eV, the Γ point, and the Coulomb kernel cut off across the vacuum. The PAW files are Al_GW, O, Mg_GW, C and H. Each energy is the difference of two self-consistent total energies, with and without the hole (ΔSCF). The hole is spherical and has no spin, and the rest of the core is frozen. The runs have no spin. The electron leaves the slab. Our own classical correction turns the thin slab, with a hole in every cell, into a thick solid with one hole. It treats the hole as a charge in a layered dielectric (after Komsa and Pasquarello, Phys. Rev. Lett. 110, 095505, 2013), whose permittivity is the slab's own answer to a field in r²SCAN. With a hole the bands' fillings are held, with few or no empty bands, so VASP's warnings of too few bands and of their order are expected. The energy is minimised until a step gains under 3 meV, or for at most 16 steps (twice, if those still gain over 30), in PBEsol from the ground state's orbitals, and then in each other functional from the last one's. That aims at the state which grows out of the ground state, though where the hole pulls an empty level down, electrons can drift into it. Charges are Bader's, from critic2, and count the hole's own. They're only a rough guide to a shift, since a hole makes its atom's basin swell, and the border between two atoms of one element moves easily. So a species' gain of Bader electrons overstates what the hole draws from the slab, most of all where its atom is bonded to the surface. A bond here is a distance within about 0.4 Å of the sum of two covalent radii.", "scale": "The calculation gives only differences, so each functional is made to match one measured line of each element, which no shift depends on: Mg 2p3/2 at 49.5 eV from the Fermi level in magnesium (as given by the X-Ray Data Booklet), with HSE06 made to match r²SCAN on MgCp2 gas instead; C 1s at 290.84 eV in CH4 gas (as given by Wang and Chong, 2025); O 1s at 539.9 eV in H2O gas (as given by Ozaki et al., 2016); Al 2p3/2 at 72.7 eV from the Fermi level in aluminium (as given by Preobrajenski et al., 2021), with HSE06 made to match r²SCAN on AlCl3 gas instead. ", "known_errors": "Our lab check was on OH, water and small molecules on oxides, half of them on TiO₂. r²SCAN missed 14 measured shifts between two lines of one element in one sample by 0.30 eV on average, or 11% of their mean size (HSE06 by 0.31 eV and PBEsol by 0.29 eV), and by 1.1 at most, and had the right sign in 14 of the 14 of 0.2 eV or more. It missed 4 distances between lines of unlike elements by 0.34 eV on average, or 0.16% (HSE06 by 0.26 eV and PBEsol by 0.53 eV), and by 0.5 at most. That met our own marks. It had no case like this one, with such a species on this sort of substrate, so these values' errors may be larger. The scale of Mg and Al is set in a metallic crystal, and carries over to other materials less well. On such scales r²SCAN's binding energies of gases were off from measurements by -0.1 to +0.1 eV for Sn, -1.2 to -0.3 eV for Ti, -1.1 to -0.3 eV for Cr, +0.3 to +0.4 eV for Fe and +0.2 to +0.9 eV for Co (at most 0.3%), and no other element was tested. A distance between such a line and another element's has that error too, and shifts between like compounds should be surer. On the molecules by which we chose the PAW files, r²SCAN's shifts differed on average from those of all-electron PySCF, whose whole core relaxes, by 0.29 eV for Mg (12%; 4 molecules; 0.07 eV in the final-state part alone), 0.05 eV for C (1%; 10 molecules; 0.03 eV in the final-state part alone), 0.03 eV for O (2%; 8 molecules; 0.05 eV in the final-state part alone) and 0.15 eV for Al (6%; 6 molecules; 0.09 eV in the final-state part alone). In tests on a few insulators and semiconductors, a line moved by 0.03 eV on average and 0.16 at most with the holes twice as far apart, at the same coverage (21 holes, in PBEsol); by 0.03 eV on average and 0.10 at most with a thicker slab (9 holes, in PBEsol); by 0.01 eV on average and 0.08 at most with a finer k-mesh (15 holes, in PBEsol); by 0.03 eV on average and 0.13 at most with a cutoff of 600 eV and exact projectors (9 holes, in r²SCAN). Between our thin slabs of one compound, the distance of the substrate's own lines from each other varies by up to about 0.4 eV (0.7 in SrTiO₃). No shift of a surface species from a free molecule was checked against measurements, and such a one also has the error of the face's vacuum level. The lines are for this coverage, and include the field of the species in the other cells. In three PBEsol tests outside metals, a quarter of the coverage moved a line by 0.14 to 0.37 eV, or 14 to 27% of the species' change to the vacuum level. A line also depends on its structure: bonds 0.02 Å shorter moved one molecule's Hf 4f by 0.22 eV.", "doubts_on_the_structure": ["It counts as whole, but has 7 Mg–C bonds stretched by over 18%, and so has gone part of the way to a reaction."], "substrate": {"about": "Its own lines are of a hole on one atom near the clean slab's middle, which is only 3 Å under its outermost atoms, moved by their initial-state shifts to the mean of that element's atoms there.", "binding_energy_eV": {"Al 2p3/2": {"r²SCAN": 78.69, "HSE06": 78.57, "PBEsol": 78.47}, "O 1s": {"r²SCAN": 535.34, "HSE06": 535.24, "PBEsol": 535.46}}, "electronic_permittivity_in_the_slab's_middle_in_r²SCAN": 3.2, "change_of_the_vacuum_level_from_the_clean_face's_in_r²SCAN_eV": 0.36}, "lines": [{"line": "Mg 2p3/2", "atom": "Mg1", "which_is": "Mg in MgCp2, bonded to 3 C, and to 3 O of the surface", "atoms_like_it_with_itself": 1, "bond_lengths_ang": {"C": [2.44, 2.46, 2.5], "surface O": [1.97, 2.04, 2.07]}, "height_over_the_clean_face's_outermost_heavy_atom_ang": 1.3, "binding_energy_eV": {"r²SCAN": 55.43, "HSE06": 55.52, "PBEsol": 55.24}, "shifts": [{"from": "free MgCp2's Mg bonded to 10 C", "eV": {"r²SCAN": -1.23, "HSE06": -1.14, "PBEsol": -1.26}, "initial-state_part_in_r²SCAN_eV": -0.23, "final-state_part_in_r²SCAN_eV": -1.0}], "in_r²SCAN": {"bader_charge_without_and_with_the_hole_e": [1.67, 2.1], "species'_gain_of_bader_electrons_with_the_hole": 0.19, "correction_for_the_hole's_images_already_included_eV": 2.42}}, {"line": "C 1s", "atom": "C2", "which_is": "C in MgCp2, bonded to H and 2 C, and to Al of the surface", "atoms_like_it_with_itself": 2, "bond_lengths_ang": {"H": [1.09], "C": [1.43, 1.45], "surface Al": [2.11]}, "height_over_the_clean_face's_outermost_heavy_atom_ang": 2.6, "binding_energy_eV": {"r²SCAN": 289.01, "HSE06": 289.05, "PBEsol": 289.15}, "shifts": [{"from": "free MgCp2's C bonded to H, 2 C and Mg", "eV": {"r²SCAN": -0.96, "HSE06": -0.96, "PBEsol": -0.93}, "initial-state_part_in_r²SCAN_eV": -0.09, "final-state_part_in_r²SCAN_eV": -0.87}], "in_r²SCAN": {"bader_charge_without_and_with_the_hole_e": [-0.47, -1.41], "species'_gain_of_bader_electrons_with_the_hole": 0.13, "range_of_the_like_atoms'_initial-state_shifts_from_this_one_eV": [0.0, 0.09], "correction_for_the_hole's_images_already_included_eV": 2.54}}, {"line": "C 1s", "atom": "C3", "which_is": "C in MgCp2, bonded to H, 2 C and Mg", "atoms_like_it_with_itself": 1, "bond_lengths_ang": {"H": [1.08], "C": [1.4, 1.45], "Mg": [2.5]}, "height_over_the_clean_face's_outermost_heavy_atom_ang": 2.9, "binding_energy_eV": {"r²SCAN": 288.81, "HSE06": 288.84, "PBEsol": 288.95}, "shifts": [{"from": "free MgCp2's C bonded to H, 2 C and Mg", "eV": {"r²SCAN": -1.16, "HSE06": -1.17, "PBEsol": -1.13}, "initial-state_part_in_r²SCAN_eV": -0.16, "final-state_part_in_r²SCAN_eV": -1.0}], "in_r²SCAN": {"bader_charge_without_and_with_the_hole_e": [-0.25, -1.31], "species'_gain_of_bader_electrons_with_the_hole": 0.12, "correction_for_the_hole's_images_already_included_eV": 2.56}}, {"line": "C 1s", "atom": "C4", "which_is": "C in MgCp2, bonded to H, 2 C and Mg", "atoms_like_it_with_itself": 2, "bond_lengths_ang": {"H": [1.08], "C": [1.41, 1.42], "Mg": [2.46]}, "height_over_the_clean_face's_outermost_heavy_atom_ang": 3.3, "binding_energy_eV": {"r²SCAN": 289.31, "HSE06": 289.37, "PBEsol": 289.41}, "shifts": [{"from": "free MgCp2's C bonded to H, 2 C and Mg", "eV": {"r²SCAN": -0.66, "HSE06": -0.64, "PBEsol": -0.67}, "initial-state_part_in_r²SCAN_eV": 0.22, "final-state_part_in_r²SCAN_eV": -0.88}], "in_r²SCAN": {"bader_charge_without_and_with_the_hole_e": [-0.21, -1.29], "species'_gain_of_bader_electrons_with_the_hole": 0.12, "range_of_the_like_atoms'_initial-state_shifts_from_this_one_eV": [0.0, 0.14], "correction_for_the_hole's_images_already_included_eV": 2.58}}, {"line": "C 1s", "atom": "C5", "which_is": "C in MgCp2, bonded to H and 2 C", "atoms_like_it_with_itself": 5, "bond_lengths_ang": {"H": [1.08], "C": [1.38, 1.42]}, "height_over_the_clean_face's_outermost_heavy_atom_ang": 3.0, "binding_energy_eV": {"r²SCAN": 288.92, "HSE06": 288.94, "PBEsol": 289.02}, "shifts": [{"from": "free MgCp2's C bonded to H, 2 C and Mg", "eV": {"r²SCAN": -1.06, "HSE06": -1.07, "PBEsol": -1.06}, "initial-state_part_in_r²SCAN_eV": -0.19, "final-state_part_in_r²SCAN_eV": -0.87}], "in_r²SCAN": {"bader_charge_without_and_with_the_hole_e": [-0.06, -1.22], "species'_gain_of_bader_electrons_with_the_hole": 0.11, "range_of_the_like_atoms'_initial-state_shifts_from_this_one_eV": [-0.3, 0.18], "correction_for_the_hole's_images_already_included_eV": 2.57}}, {"line": "O 1s", "atom": "O6", "which_is": "surface O bonded to 3 Al, and to Mg of the species", "atoms_like_it_with_itself": 3, "bond_lengths_ang": {"Al": [1.8, 1.85, 1.97], "species Mg": [2.07]}, "height_over_the_clean_face's_outermost_heavy_atom_ang": -0.1, "binding_energy_eV": {"r²SCAN": 535.58, "HSE06": 535.48, "PBEsol": 535.7}, "shifts": [{"from": "the substrate's own line", "eV": {"r²SCAN": 0.24, "HSE06": 0.25, "PBEsol": 0.23}, "initial-state_part_in_r²SCAN_eV": 0.1, "final-state_part_in_r²SCAN_eV": 0.14}], "in_r²SCAN": {"bader_charge_without_and_with_the_hole_e": [-1.68, -0.96], "range_of_the_like_atoms'_initial-state_shifts_from_this_one_eV": [-0.02, 0.04], "correction_for_the_hole's_images_already_included_eV": 2.27}}, {"line": "Al 2p3/2", "atom": "Al7", "which_is": "surface Al bonded to 3 O, and to C of the species", "atoms_like_it_with_itself": 2, "bond_lengths_ang": {"O": [1.72, 1.73, 1.8], "species C": [2.11]}, "height_over_the_clean_face's_outermost_heavy_atom_ang": 0.5, "binding_energy_eV": {"r²SCAN": 78.09, "HSE06": 78.0, "PBEsol": 78.0}, "shifts": [{"from": "the substrate's own line", "eV": {"r²SCAN": -0.61, "HSE06": -0.57, "PBEsol": -0.47}, "initial-state_part_in_r²SCAN_eV": -0.61, "final-state_part_in_r²SCAN_eV": 0.0}], "in_r²SCAN": {"bader_charge_without_and_with_the_hole_e": [2.44, 2.74], "correction_for_the_hole's_images_already_included_eV": 2.35}}, {"line": "O 1s", "atom": "O8", "which_is": "surface O bonded to 5 Al", "atoms_like_it_with_itself": 2, "bond_lengths_ang": {"Al": [1.87, 1.95, 2.03, 2.08, 2.16]}, "height_over_the_clean_face's_outermost_heavy_atom_ang": -2.2, "binding_energy_eV": {"r²SCAN": 535.68, "HSE06": 535.58, "PBEsol": 535.79}, "shifts": [{"from": "the substrate's own line", "eV": {"r²SCAN": 0.34, "HSE06": 0.34, "PBEsol": 0.33}, "initial-state_part_in_r²SCAN_eV": 0.39, "final-state_part_in_r²SCAN_eV": -0.05}], "in_r²SCAN": {"bader_charge_without_and_with_the_hole_e": [-1.7, -0.99], "range_of_the_like_atoms'_initial-state_shifts_from_this_one_eV": [0.0, 0.07], "correction_for_the_hole's_images_already_included_eV": 2.13}}, {"line": "Al 2p3/2", "atom": "Al9", "which_is": "surface Al bonded to 5 O", "atoms_like_it_with_itself": 1, "bond_lengths_ang": {"O": [1.72, 1.73, 1.77, 2.16, 2.16]}, "height_over_the_clean_face's_outermost_heavy_atom_ang": -0.7, "binding_energy_eV": {"r²SCAN": 78.52, "HSE06": 78.44, "PBEsol": 78.34}, "shifts": [{"from": "the substrate's own line", "eV": {"r²SCAN": -0.17, "HSE06": -0.14, "PBEsol": -0.14}, "initial-state_part_in_r²SCAN_eV": -0.35, "final-state_part_in_r²SCAN_eV": 0.18}], "in_r²SCAN": {"bader_charge_without_and_with_the_hole_e": [2.48, 2.91], "correction_for_the_hole's_images_already_included_eV": 2.2}}], "agreement_of_the_functionals": {"shifts_whose_sign_they_agree_on": 9, "shifts_whose_sign_they_disagree_on": 0, "their_mean_span": "0.05 eV, or 7% of the shifts' mean size"}, "clean_face's_top_atoms'_binding_energies_in_r²SCAN_eV": ["Al bonded to 3 O, 0.0 Å deep: 79.04", "O bonded to 3 Al, 0.1 Å deep: 535.48", "Al bonded to 6 O, 1.0 Å deep: 78.19", "Al bonded to 6 O, 1.3 Å deep: 78.65"], "structure": {"about": "In Å, with z along the outward normal. The atoms with lines are numbered, and the rest of the species and the slab's nearest atoms follow.", "cell_ang": [[12.576, 0.0, 0.0], [-6.288, 10.891, 0.0], [0.0, 0.0, 21.0]], "atoms": ["Mg1 0.00 0.00 0.00", "C2 -1.12 -2.65 1.30", "C3 0.06 -1.89 1.63", "C4 0.01 1.47 1.97", "C5 0.16 2.85 1.68", "O6 -1.24 -0.98 -1.34", "Al7 -1.04 -2.69 -0.81", "O8 3.77 1.47 -3.50", "Al9 2.62 0.53 -1.94", "C -1.33 1.11 1.72", "C -2.01 2.28 1.24", "C -1.06 3.35 1.27", "H 0.78 0.86 2.41", "H -1.82 0.18 1.99", "H -3.09 2.40 1.27", "H -1.25 4.36 0.94", "H 1.09 3.39 1.73", "C -0.72 -4.02 1.27", "C 1.13 -2.79 1.75", "C 0.66 -4.08 1.50", "H -1.37 -4.85 1.03", "H -2.14 -2.32 1.46", "H 0.04 -0.93 2.14", "H 2.15 -2.52 1.97", "H 1.26 -4.98 1.45", "O 4.15 -0.07 -1.43", "O -2.31 -3.64 -1.46", "O 0.48 -3.16 -1.47", "O 2.27 2.15 -1.46", "O 1.27 -0.49 -1.43", "Al -2.78 -0.52 -2.25", "Al 2.56 0.52 -4.56", "Al 3.44 3.14 -2.53", "Al -0.16 -0.03 -2.70", "Al 5.30 1.03 -2.23", "O -0.41 1.46 -1.37", "Al 5.28 1.02 -4.85", "Al -1.97 2.14 -0.85", "O 2.77 -0.99 -3.47", "O 1.09 1.10 -3.53", "O 4.86 2.57 -1.42", "O 5.56 -0.41 -3.57", "O 6.35 2.01 -3.55", "O 3.96 0.05 -5.75", "O -2.21 3.72 -1.49", "O -1.70 0.43 -3.58", "O -2.53 -1.95 -3.56", "O -0.41 -5.60 -1.44", "O -3.91 -1.62 -1.39"]}, "run_times": ["the ground state of a slab in VASP, in PBEsol and then r²SCAN and then HSE06, with its answer to a field (161 atoms): 1,911 s on 16 vCPUs (AMD EPYC).", "a core hole of a slab in VASP, in PBEsol and then r²SCAN and then HSE06, 9 runs (161 atoms): 776 to 1,856 s each on 16 vCPUs (AMD EPYC, Intel Xeon)."]}